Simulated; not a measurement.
{"formula": "Cs4PbNp3O12", "space_group": "Im-3m", "property": "effective masses", "method": {"name": "r²SCAN without spin–orbit coupling or phonons, as the bare bands' conductivity masses, averaged over each edge's carriers at 300 K", "program": "The DFT code and BoltzTraP2 26.3.1"}, "notes": ["The distance to the next band is the least at one k-point, among the states within 0.1 eV of the edge.", "The moments are held in their order, which a real crystal may have lost at 300 K. Another order, even of nearly the same energy, can halve or double a heavy mass.", "Values are capped at 50 mₑ. A heavier mass is only rough, and the interpolation's noise can make it far too light.", "In reality an actinide's 5f bands are much changed by spin–orbit coupling and by correlation, which are left out, so the figures for any edge that is made of them are only a rough guide.", "The remaining notes are on the crystal's structure and ground state.", "A partly filled 5f shell has several states in r²SCAN, and a calculation can end in one that is up to 0.1 eV per atom above the lowest, with another gap and another ranking of the magnetic orders.", "The ground state's moments on neptunium are the spins alone, without the orbital moments that spin–orbit coupling brings. The real moments on neptunium, and their order, may be quite different, or they may vanish.", "r²SCAN puts the filled 5f levels of neptunium too high and the empty ones too low, so the real gap may be much wider than r²SCAN's, as it was by 1.5 to 2 eV in our tests of three dioxides.", "With spin–orbit coupling a gap in r²SCAN is usually too narrow, so it needn't be nearer the real one than the gap without.", "r²SCAN can choose the wrong magnetic order, or give one to a crystal that really has none."], "caution": "Some of these results are doubtful; see the notes after them.", "structure": {"cell": {"a": 8.864}, "sites": [["Cs", "8c", 0.25, 0.25, 0.25], ["Pb", "2a", 0, 0, 0], ["Np", "6b", 0, 0.5, 0.5], ["O", "12d", 0.25, 0, 0.5], ["O", "12e", 0.285, 0, 0]], "relaxed_in": "r²SCAN", "starting_structure": "a calculated one from the Alexandria database"}, "values": {"electron_mass_mₑ": 3.6, "electron_density_of_states_mass_mₑ": 6.7, "effective_density_of_conduction_states_at_300_K_per_cm3": 4.4e+20, "distance_to_the_next_conduction_band_of_its_spin_eV": 0.0, "hole_mass_mₑ": "over 50", "hole_density_of_states_mass_mₑ": 44, "effective_density_of_valence_states_at_300_K_per_cm3": 7.2e+21, "distance_to_the_next_valence_band_of_its_spin_eV": 0.0}, "ground_state": {"method": "r²SCAN", "program": "dft", "energy_above_hull_meV_per_atom": 22, "magnetic_order": "antiferromagnetic"}, "notes_on_the_results": {"notes": ["Three bands of one spin meet at the conduction bottom, to within 5 meV.", "Holes: 1600 mₑ in all directions. Their density-of-states mass, with all bands and valleys, is 43.7 mₑ. Two bands of one spin meet at the edge, to within 5 meV.", "HSE06 puts a band edge in another valley, so the masses may differ from these.", "The gap of these bands, 1.71 eV, is well under HSE06's, 3.28, so their edges may be other states than the real ones, or have other shapes.", "The magnetic cell is twice as large as the crystal's primitive cell. That folds the bands, so the next band can be the same one, brought from another wavevector.", "The remaining notes are on the crystal's structure and ground state.", "The ground state's band edges weren't searched for again with spin–orbit coupling, so its gap with that may be too wide."], "on_the_method": {"known_error": "We have no test on magnets or on bands as narrow as its electrons' and holes', whose masses depend strongly on the functional, and whose real carriers often hop as small polarons."}}, "run_times": {"this_property": ["r²SCAN single point with band energies, 8 runs (40 atoms, 54 k-points, spin-polarised): from 28 s (bands at 17 k-points) to 17 min (bands at 160 k-points) on 16 vCPUs, summing to 53 min.", "BoltzTraP2, band interpolation and Boltzmann transport (40 atoms, 38 bands, 65 irreducible k-points): 8 s on 4 vCPUs (AMD EPYC).", "Together these used 14 vCPU-hours."]}}